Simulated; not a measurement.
{"formula": "ZnCo2SbO6", "space_group": "P1", "property": "altermagnetism and spin splitting", "method": {"name": "r²SCAN+U (U = 2.3 eV on Co)", "program": "dft", "known_error": "Its classing of a given order agreed with a second analysis for all 137 antiferromagnets in our tests, so it is as sure as the calculated order and structure."}, "notes": ["The values leave out spin–orbit coupling.", "The remaining notes are on the crystal's structure and ground state.", "In our tests on oxides, the gap in r²SCAN with a U missed measured ones by 0.5 eV on average, and was about as often too wide as too narrow.", "r²SCAN+U can choose the wrong magnetic order, or give one to a crystal that really has none.", "With a U, an order of the d orbitals can distort a crystal far more than it really does."], "caution": "The crystal's structure or ground state is in some doubt; see the notes after the results.", "values": {"is_altermagnet": false, "largest_spin_moment_within_a_sphere_μB": 2.53}, "structure": {"cell": {"a": 5.08, "b": 5.136, "c": 5.46, "alpha": 62.25, "beta": 89.51, "gamma": 61.36}, "sites": [["Zn", "1a", 0, 0, 0], ["Co", "1a", 0.2677, 0.4615, 0.8158], ["Co", "1a", 0.7824, 0.4331, 0.3636], ["Sb", "1a", 0.4748, 0.0449, 0.439], ["O", "1a", 0.0738, 0.5222, 0.1682], ["O", "1a", 0.2024, 0.9317, 0.6584], ["O", "1a", 0.3899, 0.941, 0.1521], ["O", "1a", 0.5814, 0.2403, 0.6328], ["O", "1a", 0.6865, 0.2511, 0.1632], ["O", "1a", 0.8598, 0.5715, 0.6217]], "relaxed_in": "r²SCAN+U (U = 2.3 eV on Co)", "starting_structure": "a calculated one from the Alexandria database"}, "ground_state": {"method": "r²SCAN+U", "program": "dft", "energy_above_hull_meV_per_atom": 97, "magnetic_order": "antiferromagnetic"}, "notes_on_the_results": {"notes": ["In the calculated order, spins are parallel out to 3.60 Å, and opposed in all of the Co1–Co2 pairs at 3.73 Å and in none at 3.85 Å. An element's sites are numbered as they come in the structure. The real crystal's pattern can be another.", "It isn't an altermagnet, since a translation takes one spin's atoms to the other's, which makes the two spins' bands the same at every k-point. None of the orders that were searched is one.", "The remaining notes are on the crystal's structure and ground state.", "The crystal's relaxation began in space group R3 with 10 atoms in the primitive cell, and didn't keep that symmetry."]}}